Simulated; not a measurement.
{"formula": "ZrZn", "space_group": "Pm-3m", "property": "plasma frequency and Fermi velocity", "method": {"name": "r²SCAN", "program": "The DFT code and BoltzTraP2 26.3.1", "known_error": "In our tests on 28 metals, its plasma frequencies missed the measured ones by 13% in the median and were mostly too high, most of all in the magnets Fe and FeSn, at 1.7 and 2.6 times the measured."}, "notes": ["The sums over the Fermi surface are at 300 K, without spin–orbit coupling. The plasma frequency is Drude's, unscreened. All electrons are taken to have one mean free path λ, which isn't calculated. Correlations that make electrons heavier are left out."], "caution": "Some of these results are doubtful; see the notes after them.", "values": {"plasma_frequency_eV": 1.9, "rms_fermi_velocity_1e5_m_per_s": 4.12, "resistivity_times_mean_free_path_1e-16_ohm_m2": 57.7}, "structure": {"cell": {"a": 3.323}, "sites": [["Zr", "1a", 0, 0, 0], ["Zn", "1b", 0.5, 0.5, 0.5]], "relaxed_in": "r²SCAN", "starting_structure": "a calculated one from the Open Quantum Materials Database"}, "ground_state": {"method": "r²SCAN", "program": "dft", "energy_above_hull_meV_per_atom": 0, "magnetic_order": "none"}, "notes_on_the_results": {"notes": ["On their own k-mesh, these sums have 0.15 states per eV and atom at the Fermi level.", "A check of the slopes at some points suggests that the interpolation makes the plasma frequency about 4% too low.", "The remaining notes are on the crystal's structure and ground state.", "The crystal's relaxation began in space group P4/mmm with 2 atoms in the primitive cell, and ended within 0.03 Å of the higher symmetry of space group Pm-3m."]}, "run_times": {"this_property": ["r²SCAN single point with band energies, 13 runs (2 atoms, 1,372 k-points): from 5 s (bands at 85 k-points) to 17 s (bands at 2,996 k-points) on 4 vCPUs, summing to 1.9 min.", "BoltzTraP2, band interpolation and Boltzmann transport, 4 runs (2 atoms, 3 bands): from 3 s (85 irreducible k-points) to 24 s (1,240 irreducible k-points) on 4 vCPUs (AMD EPYC), summing to 37 s.", "BoltzTraP2, band interpolation and Boltzmann transport, 2 runs (2 atoms, 3 bands): 1.9 min (3,311 irreducible k-points) and 14 min (8,990 irreducible k-points) on 32 vCPUs (AMD EPYC).", "Together these used 8.8 vCPU-hours."]}}